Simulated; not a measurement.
{"formula": "Ag4BeCl6", "space_group": "Cc", "property": "Bader charges", "method": {"name": "r²SCAN+rVV10, with Bader's analysis of the density", "program": "our DFT code", "known_error": "In our tests on over 100 crystals, our DFT code's and VASP's mean charges of an element differed by 0.01 e in the median, and by about 0.3 e at most, in perchlorates, where our DFT code's match a calculation with all the electrons."}, "notes": ["Sites are numbered by element in the order of the structure's list, and are given only where an element's atoms differ by 0.05 e or more.", "A Bader charge is not an oxidation state: in a salt it's usually smaller, and in an alloy it also counts how the atoms share the space.", "Our own script averages the atoms' charges, and gives any maximum of the density on a bond between two like atoms of a non-metal or metalloid to those atoms.", "The remaining notes are on the crystal's structure and ground state.", "r²SCAN+rVV10 puts Cu's and Ag's filled d levels too high, so such a compound's gap is typically 1 to 2 eV too narrow, and can close."], "caution": "The crystal's structure or ground state is in some doubt; see the notes after the results.", "values": {"mean_charges_e": {"Ag": 0.58, "Be": 1.72, "Cl": -0.67}, "charges_of_unlike_sites_e": {"Cl1": -0.75, "Cl2": -0.74, "Cl3": -0.7, "Cl4": -0.56, "Cl5": -0.75, "Cl6": -0.54}, "mean_basin_volumes_Å3": {"Ag": 19.9, "Be": 1.8, "Cl": 26.2}}, "structure": {"cell": {"a": 11.656, "b": 7.191, "c": 12.01, "beta": 108.79}, "sites": [["Ag", "4a", 0, 0.0147, 0], ["Ag", "4a", 0.1233, 0.2281, 0.373], ["Ag", "4a", 0.3219, 0.4101, 0.7545], ["Ag", "4a", 0.2833, 0.0402, 0.0389], ["Be", "4a", 0.0456, 0.2808, 0.7842], ["Cl", "4a", 0.0913, 0.5077, 0.7118], ["Cl", "4a", 0.1152, 0.0498, 0.7295], ["Cl", "4a", 0.1172, 0.2944, 0.9622], ["Cl", "4a", 0.3187, 0.3036, 0.5449], ["Cl", "4a", 0.364, 0.2343, 0.2392], ["Cl", "4a", 0.4233, 0.1962, 0.9233]], "relaxed_in": "r²SCAN+rVV10", "starting_structure": "a calculated one from the Alexandria database"}, "ground_state": {"method": "r²SCAN+rVV10", "program": "our DFT code", "energy_above_hull_meV_per_atom": 23, "magnetic_order": "none"}, "notes_on_the_results": {"notes": ["The remaining notes are on the crystal's structure and ground state.", "The crystal's relaxation moved far from the starting structure."]}, "run_times": {"this_property": ["Our DFT code, r²SCAN+rVV10 single point with Bader charges (22 atoms, 96 k-points): 15 s on 16 vCPUs (AMD EPYC)."]}}